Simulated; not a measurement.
{"formula": "Ti6PdSb", "space_group": "Pm-3", "property": "surface energy and work function", "of": {"face": "(1 1 0)", "terminations": ["PdSb, with 2 Ti at 0.91 Å beneath it as cut", "2 Ti, with 2 Ti at 0.91 Å and 2 Ti at 1.81 Å beneath it as cut"]}, "method": {"name": "r²SCAN on a slab", "program": "dft", "known_error": "In our r²SCAN tests on four faces of Fe and Ni, work functions were 0.25 to 1.0 eV too low, and Fe's mean surface energy matched measurement; other magnets' are untested."}, "notes": ["The slab was started in the crystal's magnetic order, and no other was tried at the face.", "The surface stress is rough: in our test on one face of a metal, it went from 0.8 to 1.9 N/m with the mesh and the thickness.", "The slab's two sides differ, so its energy and stress are their means, and any pair of numbers is in the order of the terminations.", "The slab is bare and stoichiometric. A learned potential (PET-OMat) chose its cut and starting positions, from which r²SCAN relaxed it, with its middle held. A reconstruction may have been missed, and no other thickness was tried.", "The values leave out spin–orbit coupling."], "caution": "The crystal's structure or ground state is in some doubt; see the notes after the results.", "values": {"mean_surface_energy_J_per_m2": 1.93, "work_function_eV": [4.21, 3.37], "mean_tensile_surface_stress_averaged_over_directions_N_per_m": 1.7, "outer_atoms_move_out_from_slab_middle_A": [{"Pd": -0.29, "Sb": 0.04}, {"Ti": -0.05}]}, "structure": {"cell": {"a": 5.123}, "sites": [["Ti", "6f", 0.2411, 0, 0.5], ["Pd", "1a", 0, 0, 0], ["Sb", "1b", 0.5, 0.5, 0.5]], "relaxed_in": "r²SCAN", "starting_structure": "a calculated one from the Open Quantum Materials Database", "slab": {"atoms": 32, "thickness_A": 14.5, "surface_cell": {"a": 5.12, "b": 7.25, "gamma": 90.0}}}, "ground_state": {"method": "r²SCAN", "program": "dft", "energy_above_hull_meV_per_atom": 4, "magnetic_order": "antiferromagnetic", "kind_of_order_is_decided_in_this_method": false}, "notes_on_the_results": {"notes": ["The cut breaks 27.0 Ti–Ti (2.47 to 3.14 Å), 16.2 Ti–Pd (2.84 to 2.85 Å) and 16.2 Ti–Sb (2.88 to 2.89 Å) bonds per nm², for the two new faces together.", "Another cut of this face gives 1.92 J/m², as the mean of its two sides.", "Another cut of this face gives 1.92 J/m².", "The remaining notes are on the crystal's structure and ground state.", "The magnetic order is undecided, since the lowest states are too close to rank with confidence. Only some starts reach its moments, and DFT often gives such a metal moments that the real one lacks, so this one's may not be real."]}, "run_times": {"this_property": ["The learned potential PET-OMat, first guess at the structure, which DFT may not use (16 atoms): 7 s on 4 vCPUs (Intel Xeon).", "The learned potential PET-OMat, screening and relaxations of candidate slabs, 4 runs (at most 96 atoms): from 44 s (1 face) to 1.8 min (9 faces) on 16 vCPUs, summing to 5.4 min.", "r²SCAN relaxation in a fixed cell, 7 runs (spin-polarised, cell with vacuum): from 2.9 min (32 atoms, 25 k-points, 5 steps) to 39 min (64 atoms, 20 k-points, 6 steps) on 16 vCPUs (Intel Xeon), summing to 1.9 h.", "r²SCAN single point, 9 runs (spin-polarised): from 2.5 min (32 atoms, 64 k-points, cell with vacuum) to 25 min (64 atoms, 40 k-points, cell with vacuum) on 16 vCPUs (Intel Xeon), summing to 1.7 h.", "r²SCAN single point, 4 runs (spin-polarised): from 5 s (16 atoms, 832 k-points) to 9 s (16 atoms, 880 k-points) on one H100 GPU, summing to 28 s.", "Together these used 59 vCPU-hours and 28 s of an H100.", "These runs were for 7 cuts of its faces together."]}}